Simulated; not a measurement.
{"formula": "CsBr", "space_group": "Pm-3m", "property": "the electronic and static permittivities, Born charges and optical vibrations at Γ", "method": {"name": "the dielectric response, starting from the crystal as relaxed in r²SCAN+D3", "program": "our DFT code", "run_in": "r²SCAN+D3", "as_run": ["Our DFT code calculated the response to a field and the vibrations at Γ by perturbation theory in r²SCAN+D3, for the relaxed crystal."], "by_quantity": ["birefringence: r²SCAN+D3, of the electrons alone, at long wavelengths; in size", "refractive index: r²SCAN+D3, of the electrons alone, at long wavelengths"], "in_general": "Perturbation theory gives the electronic permittivity and, except in most magnets, the Born charges. Where it can't take the ground state's functional, another stands in. Harmonic vibrations give the ions' part. Against measurements, r²SCAN's electronic permittivity was typically 5% off (HSE06's 2%), at worst 31% high or 66% low, and the top frequency 3%. Across 120 crystals, r²SCAN's static permittivity was typically 4% off below 20, and 21% above. Our DFT code gives the electrons' response and force constants. A repeat uses VASP. Our own scripts take slopes where runs give only forces or Berry phases, impose symmetry and sum rules, find the modes, and apply Gonze and Lee's formulas."}, "notes": ["Our DFT code calculated the response to a field and the vibrations at Γ by perturbation theory in r²SCAN+D3, for the relaxed crystal."], "values": {"electronic_permittivity": 2.91, "static_permittivity": 6.7, "refractive_index": 1.707, "birefringence": 0, "lowest_optical_vibration_at_Γ_in_cm⁻¹": 74, "highest_vibration_at_Γ_without_the_longitudinal_shift_in_cm⁻¹": 74, "highest_vibration_at_Γ_with_the_longitudinal_shift_in_cm⁻¹": 113}, "structure": {"cell": {"a": 4.285}, "sites": [["Cs", "1a", 0, 0, 0], ["Br", "1b", 0.5, 0.5, 0.5]], "relaxed_in": "r²SCAN+D3", "starting_structure": "a measured one from the Crystallography Open Database"}, "notes_on_the_results": {"notes": ["Electronic permittivity ε∞, with the ions held: 2.91. Well below the gap and above the vibrations, the mean gives a refractive index of 1.707.", "Born charges in e, as means over directions: Cs +1.30, Br −1.30.", "Static permittivity, with the ions free and the cell held: 6.72. The ions' part comes from the vibration at 74 cm⁻¹, whose kinetic energy is 62% Br and 38% Cs.", "Optical vibrations at Γ, without the longitudinal shift, in cm⁻¹: 74* (×3). Those marked * are infrared-active. With the field that a long polar wave brings, the highest frequency in any direction is 113 cm⁻¹."]}, "run_times": {"this_calculation": ["Our DFT code, r²SCAN+D3 DFPT Γ-point phonons, permittivity and Born charges with their ground state (2 atoms, 108 k-points, 144-point k-mesh for the field's response in a reduced basis): 18 s on 4 vCPUs (Intel Xeon)."]}}